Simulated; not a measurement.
{"material": "amorphous C₆₁H₂₆Si₁₃ at 2.072 g/cm³", "nominal_atomic_percent": {"C": 61.0, "H": 26.0, "Si": 13.0}, "how_its_cells_were_made": "Learned potentials (NEPs) cooled 6 melts of about 123 atoms (starting temperature 3600 to 4000 K) at 8.6 to 140 K/ps, at the stated density. Of several coolings of each, the amorphous one of lowest energy was annealed by the learned potential PET-MAD. The amorphous ones were 6 from NEP89. VASP, in r²SCAN+rVV10 without spin, then relaxed each glass's atoms at 0 K. Springs hindered gas molecules from forming while it was hot. The density is an input. So fast a quench leaves far more dangling bonds than a real film has, and the composition may really crystallise or unmix.", "cell": "Number 3 of 6. One cell's values scatter about the glass's.", "atoms_in_the_cell": {"C": 75, "H": 32, "Si": 16}, "structure": {"method": "A learned potential's quench, last relaxed in r²SCAN+rVV10 by our DFT code.", "cubic_cell_side_angstrom": 10.347, "positions_angstrom": {"C": [[1.3, 0.35, 9.6], [8.86, 4.68, 0.21], [8.56, 1.5, 5.35], [1.18, 5.9, 10.06], [1.35, 7.19, 0.5], [4.95, 2.92, 10.22], [7.72, 9.1, 5.21], [3.91, 2.93, 4.9], [0.98, 4.63, 0.54], [6.66, 6.16, 1.17], [8.56, 0.47, 0.86], [0.03, 6.0, 8.99], [8.57, 1.85, 0.8], [7.55, 4.06, 0.41], [8.75, 2.37, 7.69], [0.33, 8.51, 3.39], [4.76, 0.73, 4.65], [8.0, 7.76, 8.43], [5.81, 4.18, 4.08], [6.19, 0.92, 9.42], [2.04, 2.68, 1.42], [1.51, 9.69, 0.28], [1.9, 7.32, 1.75], [8.17, 4.83, 3.9], [3.53, 4.88, 0.96], [0.11, 7.33, 8.15], [6.52, 8.59, 2.41], [5.16, 9.72, 4.18], [9.03, 5.88, 9.74], [1.69, 8.62, 2.54], [1.03, 4.08, 4.17], [0.46, 7.85, 4.79], [1.26, 0.16, 5.3], [9.2, 1.47, 6.53], [0.5, 6.31, 5.08], [4.08, 9.13, 3.28], [6.45, 9.87, 3.29], [7.4, 2.66, 0.49], [6.49, 10.02, 10.06], [3.1, 3.89, 8.84], [6.49, 7.37, 3.22], [6.77, 5.0, 3.49], [5.93, 1.08, 8.09], [9.83, 2.69, 1.38], [0.83, 1.98, 1.62], [1.46, 5.32, 4.47], [1.54, 9.88, 1.66], [6.55, 6.17, 2.62], [1.62, 1.98, 7.45], [9.17, 7.72, 7.52], [2.79, 8.89, 3.6], [7.54, 9.83, 0.56], [8.74, 0.69, 4.08], [4.09, 1.72, 4.02], [7.3, 7.19, 0.52], [8.1, 6.91, 9.65], [5.73, 0.34, 6.88], [2.18, 4.04, 1.07], [8.49, 3.69, 7.09], [6.12, 2.16, 10.25], [0.94, 0.67, 2.23], [1.15, 8.41, 10.11], [6.29, 4.93, 0.37], [4.96, 4.13, 0.81], [0.26, 4.93, 7.79], [0.63, 8.52, 8.84], [9.34, 4.72, 6.97], [7.58, 8.5, 1.29], [3.77, 2.77, 9.33], [10.05, 4.01, 0.62], [0.45, 9.97, 8.5], [7.68, 9.97, 4.17], [4.43, 4.22, 4.31], [4.66, 2.55, 6.17], [5.12, 1.15, 5.96]], "H": [[7.58, 3.74, 6.49], [8.38, 3.8, 4.21], [7.66, 2.12, 5.29], [8.87, 5.14, 3.12], [7.79, 8.81, 8.68], [6.38, 7.4, 4.29], [5.9, 9.16, 9.75], [9.91, 8.06, 2.77], [8.58, 8.39, 1.72], [9.74, 10.16, 8.78], [6.14, 5.26, 9.67], [5.19, 3.72, 1.8], [2.02, 0.92, 5.11], [9.47, 0.01, 1.24], [6.33, 0.4, 2.65], [10.35, 3.77, 4.29], [2.94, 2.11, 1.59], [2.86, 3.03, 5.17], [9.44, 3.01, 2.36], [3.7, 1.65, 3.02], [5.49, 3.24, 6.37], [5.81, 2.14, 7.9], [6.5, 5.96, 6.84], [1.69, 3.32, 3.78], [9.53, 2.42, 8.46], [3.9, 8.62, 9.12], [3.56, 0.09, 8.17], [7.88, 1.94, 8.16], [0.76, 1.22, 10.0], [6.27, 3.27, 4.47], [8.51, 1.34, 3.23], [4.0, 2.63, 7.02]], "Si": [[9.14, 8.16, 5.77], [1.51, 3.58, 7.99], [1.16, 6.35, 6.85], [0.14, 0.02, 3.79], [6.31, 7.29, 7.52], [3.09, 5.55, 9.6], [3.34, 5.71, 4.36], [3.29, 7.16, 6.39], [0.51, 0.71, 6.89], [6.01, 9.04, 5.96], [4.71, 8.42, 1.69], [9.05, 5.81, 5.44], [3.45, 6.38, 2.15], [2.76, 1.23, 8.67], [2.03, 8.82, 5.27], [4.22, 7.29, 8.52]]}}, "density": {"method": "It's an input.", "g_per_cm3": 2.07}, "pressure": {"method": "The static pressure at that density, in r²SCAN+rVV10 by our DFT code.", "known_error": "It was within 1.5 GPa of VASP's in 19 films. It depends on the quench, and isn't a prediction of a deposited film's stress.", "gpa": -0.2}, "thermal_conductivity": {"method": "Calculated by the harmonic theory of Allen and Feldman, in r²SCAN+rVV10 without spin, by our plane-wave PAW DFT code. That relaxed the cell's atoms again at its volume, to 0.003 eV/Å, and found its force constants by perturbation theory, at 500 eV and the k-point (¼, ¼, ¼). They were interpolated to 4×4×4 wavevectors. The long-ranged forces of the Born charges are left out in this cell, where the filled and empty levels at that k-point, which may be a defect's, lie within 0.5 eV, and the levels there are smeared by 0.05 eV. A mode's diffusivity sums its couplings to the others by the heat flux, and we gave that sum's delta function a Gaussian's standard deviation of 2.2 meV, which is four spacings of the lower half of the modes. The modes have Bose–Einstein statistics, and the structure is frozen at every temperature. Anharmonicity, the long free paths of sound waves, any electrons' heat and a film's interfaces are left out.", "known_error": "It failed its check, and can read far too low. For 17 films of silicon nitride, silicon and carbon at room temperature, it gave a median 0.7 of the measured value, and 0.4 to 1.0 for eight in ten. It told them apart no better than one constant does. Hydrogenated silicon came out at a third of the measured value, and a bulk diamond-like carbon at under a tenth. Three carbon films read 0.8 to 1.5 at room temperature, and 0.4 to 0.9 at 100 K.", "cautions": ["Some of these results are doubtful; see the notes after them."], "at_300_k_w_per_m_k": 0.949, "along_x_y_and_z_at_300_k_w_per_m_k": [0.908, 1.12, 0.818], "by_temperature_w_per_m_k": {"100 K": 0.354, "150 K": 0.555, "200 K": 0.719, "250 K": 0.848, "300 K": 0.949, "400 K": 1.09, "500 K": 1.18, "600 K": 1.24}, "notes_on_the_results": {"cautions": ["In this cell, halving or doubling the Gaussian changes the value at 100 K by 14%."]}}, "run_times": ["r²SCAN+rVV10 relaxation, perturbation theory and Allen–Feldman sums in our DFT code (123 atoms): 488 s on 16 vCPUs (AMD EPYC)."]}